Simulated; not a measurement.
{"formula": "Ba5Ag2Au5", "space_group": "C2/m", "property": "Bader charges", "method": {"name": "r²SCAN, with Bader's analysis of the density", "program": "our DFT code", "known_error": "In our tests on over 100 crystals, our DFT code's and VASP's mean charges of an element differed by 0.01 e in the median, and by about 0.3 e at most, in perchlorates, where our DFT code's match a calculation with all the electrons."}, "notes": ["Sites are numbered by element in the order of the structure's list, and are given only where an element's atoms differ by 0.05 e or more.", "A Bader charge is not an oxidation state: in a salt it's usually smaller, and in an alloy it also counts how the atoms share the space.", "Our own script averages the atoms' charges, and gives any maximum of the density on a bond between two like atoms of a non-metal or metalloid to those atoms.", "Electrons between the atoms, as in an electride, count as an atom's unless the density has a maximum there.", "The values leave out spin–orbit coupling."], "structure": {"cell": {"a": 17.037, "b": 4.575, "c": 12.803, "beta": 131.04}, "sites": [["Ba", "2a", 0, 0, 0], ["Ba", "4i", 0.1025, 0, 0.4152], ["Ba", "4i", 0.1952, 0, 0.8191], ["Ag", "4i", 0.354, 0, 0.7385], ["Au", "2d", 0, 0.5, 0.5], ["Au", "4i", 0.2685, 0, 0.3338], ["Au", "4i", 0.435, 0, 0.1389]], "relaxed_in": "r²SCAN", "starting_structure": "a calculated one from the Alexandria database"}, "values": {"mean_charges_e": {"Ba": 1.27, "Ag": -0.49, "Au": -1.07}, "charges_of_unlike_sites_e": {"Au1": -0.97, "Au2": -0.96, "Au3": -1.24}, "mean_basin_volumes_Å3": {"Ba": 28.7, "Ag": 26.4, "Au": 36.0}}, "ground_state": {"method": "r²SCAN", "program": "our DFT code", "energy_above_hull_meV_per_atom": 40, "magnetic_order": "none"}, "run_times": {"this_property": ["Our DFT code, r²SCAN single point with Bader charges (12 atoms, 300 k-points): 35 s on 16 vCPUs (Intel Xeon)."]}}